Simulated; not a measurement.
{"material": "amorphous La₅₀Hf₂₀Y₁₆Ta₁₄ oxide", "nominal_atomic_percent": {"Hf": 7.3, "La": 18.25, "O": 63.5, "Ta": 5.11, "Y": 5.84}, "how_its_cells_were_made": "The learned potential PET-MAD-S 1.6 cooled 6 melts of about 99 atoms (starting temperature 3400 to 4400 K) at 74 to 250 K/ps, with its pressure corrected to DFT's, to 45% of their starting temperature, and then to 300 K in a few ps. VASP, in r²SCAN+rVV10 without spin, then relaxed each glass's atoms and volume at 0 K. Springs kept the hot anions from pairing. So fast a quench leaves more disorder than a real glass has, and the composition may really crystallise or unmix.", "cell": "Number 2 of 6. One cell's values scatter about the glass's.", "atoms_in_the_cell": {"Hf": 7, "La": 17, "O": 61, "Ta": 5, "Y": 6}, "structure": {"method": "A learned potential's quench, last relaxed in r²SCAN+rVV10 by our DFT code.", "cubic_cell_side_angstrom": 11.227, "positions_angstrom": {"Hf": [[4.9, 2.75, 10.87], [9.52, 2.98, 9.07], [9.95, 6.56, 8.36], [4.73, 5.61, 9.45], [6.04, 7.76, 3.44], [11.03, 4.84, 0.26], [6.37, 7.98, 8.15]], "La": [[3.65, 0.01, 9.11], [10.82, 11.12, 2.96], [9.95, 7.41, 3.11], [9.14, 9.1, 6.08], [11.14, 10.97, 9.19], [7.73, 5.68, 0.48], [7.63, 5.17, 6.14], [5.53, 2.55, 7.31], [2.02, 7.56, 8.53], [8.2, 1.93, 0.93], [2.12, 1.29, 5.78], [2.02, 8.57, 4.22], [5.37, 8.63, 0.15], [9.55, 1.56, 6.08], [5.63, 3.71, 3.08], [4.07, 5.9, 5.8], [1.85, 2.06, 0.96]], "O": [[0.67, 0.1, 0.46], [2.12, 7.26, 6.18], [1.39, 4.31, 1.66], [9.15, 3.77, 10.92], [9.8, 6.16, 10.37], [3.26, 2.24, 7.56], [6.57, 9.5, 9.49], [5.66, 6.15, 7.52], [9.11, 1.12, 10.04], [9.26, 10.85, 7.58], [9.17, 4.67, 7.96], [5.9, 9.66, 2.24], [6.35, 6.81, 9.99], [0.99, 6.46, 0.02], [3.19, 10.46, 5.43], [8.81, 7.69, 1.13], [3.19, 5.37, 8.21], [7.96, 2.23, 7.88], [6.58, 1.15, 2.67], [7.81, 4.28, 2.56], [2.25, 4.34, 5.55], [5.72, 6.83, 1.69], [3.6, 5.13, 3.17], [2.2, 10.89, 2.61], [5.36, 0.13, 7.29], [0.46, 3.31, 10.38], [3.87, 4.61, 11.06], [9.95, 2.33, 2.48], [4.37, 8.78, 7.64], [10.51, 7.33, 6.56], [4.53, 8.25, 4.68], [0.06, 3.86, 4.31], [3.73, 10.58, 0.39], [3.7, 7.22, 10.33], [10.06, 5.24, 1.96], [1.71, 11.07, 7.93], [5.59, 3.82, 9.21], [10.62, 8.46, 9.04], [8.17, 7.27, 7.63], [0.38, 8.91, 1.73], [5.47, 3.79, 5.46], [6.7, 9.08, 6.45], [9.43, 5.66, 4.62], [8.65, 11.15, 4.58], [10.91, 9.18, 4.34], [2.99, 2.05, 10.18], [5.78, 1.17, 9.96], [6.41, 3.49, 0.69], [0.53, 5.57, 8.15], [5.72, 10.83, 4.52], [8.65, 10.85, 1.85], [7.8, 8.7, 3.82], [0.13, 0.79, 4.99], [11.07, 2.31, 7.93], [2.47, 2.45, 3.51], [1.15, 6.31, 3.73], [6.3, 6.11, 4.45], [8.43, 3.22, 4.9], [1.61, 9.3, 10.33], [4.22, 2.06, 1.49], [3.02, 8.32, 1.76]], "Ta": [[4.93, 9.9, 6.04], [9.48, 3.97, 3.46], [7.4, 10.69, 3.24], [1.91, 4.25, 3.62], [1.98, 9.77, 0.92]], "Y": [[2.91, 6.16, 1.09], [0.41, 5.71, 5.8], [1.84, 3.57, 8.64], [7.46, 0.18, 8.84], [10.61, 8.06, 11.16], [4.41, 0.15, 2.52]]}}, "density": {"method": "The volume that VASP's r²SCAN+rVV10 gave after the learned potential's quench.", "known_error": "It was 4% from the measured density (root mean square) in 45 oxide glasses and dense films.", "g_per_cm3": 7.07}, "thermal_conductivity": {"method": "Calculated by the harmonic theory of Allen and Feldman, in r²SCAN+rVV10 without spin, by our plane-wave PAW DFT code. That relaxed the cell's atoms again at its volume, to 0.003 eV/Å, and found its force constants by perturbation theory, at 500 eV and Γ. They were interpolated to 4×4×4 wavevectors, with the long-ranged forces of the Born charges. A mode's diffusivity sums its couplings to the others by the heat flux, and we gave that sum's delta function a Gaussian's standard deviation of 0.98 meV, which is four spacings of the lower half of the modes. The modes have Bose–Einstein statistics, and the structure is frozen at every temperature. Anharmonicity, the long free paths of sound waves, any electrons' heat and a film's interfaces are left out.", "known_error": "It usually reads low, and it failed its check on films. For about 55 bulk oxide glasses at room temperature, it gave a median 0.8 of the measured value, and 0.65 to 1.1 for eight in ten. About a quarter of those were measured as diffusivities, which we multiplied by our own heat capacities. For 19 oxide and nitride films the median was 0.8 too, but that range was 0.5 to 1.6, and it predicted the changes between one laboratory's films no better than assuming none. In–Zn and In–Ga–Zn oxides read 0.45 to 0.75, and no oxide of Hf or Zr could be checked. Other temperatures are nearly unchecked, and the cold values can be much lower still, as Si₃N₄'s was at 100 K.", "cautions": ["Some of these results are doubtful; see the notes after them."], "at_300_k_w_per_m_k": 0.751, "along_x_y_and_z_at_300_k_w_per_m_k": [0.747, 0.722, 0.783], "by_temperature_w_per_m_k": {"100 K": 0.415, "150 K": 0.55, "200 K": 0.643, "250 K": 0.707, "300 K": 0.751, "400 K": 0.803, "500 K": 0.83, "600 K": 0.847}, "notes_on_the_results": {"cautions": ["In this cell, the Bragg reflections are near or over our limit for a glass, so there may be some crystalline order."]}}, "dielectric_response": {"method": "Perturbation theory in r²SCAN+rVV10 by our DFT code, on a shifted 2×2×2 mesh, with the ions' part from the harmonic modes at Γ. One soft mode can dominate that part in a cell.", "known_error": "These weren't themselves checked against measurements. In 356 oxide cells both constants were a median 2% above those of a method in VASP, whose static constant erred by about 25% against measured oxides. That one was 1.6 to 1.8 times too high for five of nine films with much La or Zr, and only 0.4 to 0.6 of the four highest measured constants, those of Nb₂O₅, SrTa₂O₆, LaLuO₃ and a bismuth borate.", "electronic_dielectric_constant": 4.25, "static_dielectric_constant": 26.5, "mean_born_charges_e": {"Hf": 4.73, "La": 4.19, "O": -2.58, "Ta": 6.03, "Y": 3.78}}, "notes_on_the_results": {"remarks": ["1 of the 6 melts showed Bragg peaks at first, and ended amorphous only when cooled again, faster."]}, "run_times": ["r²SCAN+rVV10 relaxation, perturbation theory with a field and Allen–Feldman sums in our DFT code (96 atoms): 632 s on 16 vCPUs (AMD EPYC)."]}